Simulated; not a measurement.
{"property": "core-level binding energies and their shifts (XPS)", "surface": "bare Cu₂O(111)", "species": "Si2H6 (disilane), after a reaction on the surface. It is split into SiH3 (bonded to the surface's Cu and O) and SiH3 (bonded to the surface's Cu). Within the adsorbate 1 Si–Si bond opened. Within the slab 1 Cu–O bond opened.", "structure_from": "r²SCAN+rVV10 in our DFT code relaxed it, after a search with a learned potential. That search was for the whole adsorbate and met this product on the way, so other products may lie lower, and the barrier to it wasn't calculated.", "series": ["Core levels of the products of the adsorption of Si2H6 on bare oxides, changing the oxide"], "slab": "The slab was cut from the bulk crystal, with 4 trilayers, of which the lowest 2 are held. Its back is bare and relaxed. Here its cell has 32 O, 64 Cu, 2 Si and 6 H in all, on 1.24 nm², which makes 0.81 of the added species per nm². This is the stoichiometric face, whose singly bonded Cu have sunk sideways, 1.6 Å from their sites, and move easily. A face without them may be more stable, and wasn't tried. The clean face is metastable, as a rearranged form of a slab of 96 atoms lies about 0.1 eV lower in r²SCAN+rVV10.", "definition": "A binding energy is the energy that takes one electron out of that atom's core shell, with the other electrons relaxed and the nuclei held, as in the main line of an X-ray photoelectron spectrum (XPS). It counts from the clean face's vacuum level, with the substrate's own lines held where they are on the clean face, as spectra are aligned in practice. A measured spectrum counts from the sample's Fermi level, and so lies several eV lower, so it's the distances between the lines here, the substrate's included, that compare with one. A shift is this line less the other, so that a positive one is a higher binding energy. Its initial-state part is the change in the depth of the shell's Kohn–Sham level without a hole, and its final-state part is the rest, which is negative where the hole is better screened. Satellites, multiplets and vibrations are left out.", "method": "Plane-wave PAW DFT in VASP 6.6.1, in r²SCAN, HSE06 and PBEsol, all on that one structure, with a cutoff of 450 eV, real-space projectors, Gaussian smearing of 0.05 eV, the Γ point, and the Coulomb kernel cut off across the vacuum. The PAW files are O, Cu, Si_GW and H. Each energy is the difference of two self-consistent total energies, with and without the hole (ΔSCF). The hole is spherical and has no spin, and the rest of the core is frozen. The runs have no spin. The electron leaves the slab. Our own classical correction turns the thin slab, with a hole in every cell, into a thick solid with one hole. It treats the hole as a charge in a layered dielectric (after Komsa and Pasquarello, Phys. Rev. Lett. 110, 095505, 2013), whose permittivity is the slab's own answer to a field in r²SCAN. With a hole the bands' fillings are held, with few or no empty bands, so VASP's warnings of too few bands and of their order are expected. The energy is minimised until a step gains under 3 meV, or for at most 16 steps (twice, if those still gain over 30), in PBEsol from the ground state's orbitals, and then in each other functional from the last one's. That aims at the state which grows out of the ground state, though where the hole pulls an empty level down, electrons can drift into it. Charges are Bader's, from critic2, and count the hole's own. They're only a rough guide to a shift, since a hole makes its atom's basin swell, and the border between two atoms of one element moves easily. So a species' gain of Bader electrons overstates what the hole draws from the slab, most of all where its atom is bonded to the surface. A bond here is a distance within about 0.4 Å of the sum of two covalent radii. For H that is 0.3 Å, so a line's fragment may be named without an H that bridges to the surface.", "scale": "The calculation gives only differences, so each functional is made to match one measured line of each element, which no shift depends on: Si 2p3/2 at 107.1 eV in SiH4 gas (our estimate from the 107.3 eV that Ozaki et al., 2016 give for Si 2p, which we take for the doublet's centre); Cu 2p3/2 at 932.7 eV from the Fermi level in copper (as given by the X-Ray Data Booklet), with HSE06 made to match r²SCAN on Cu(hfac)(vtms) gas instead; O 1s at 539.9 eV in H2O gas (as given by Ozaki et al., 2016). ", "known_errors": "Our lab check was on OH, water and small molecules on oxides, half of them on TiO₂. r²SCAN missed 14 measured shifts between two lines of one element in one sample by 0.30 eV on average, or 11% of their mean size (HSE06 by 0.31 eV and PBEsol by 0.29 eV), and by 1.1 at most, and had the right sign in 14 of the 14 of 0.2 eV or more. It missed 4 distances between lines of unlike elements by 0.34 eV on average, or 0.16% (HSE06 by 0.26 eV and PBEsol by 0.53 eV), and by 0.5 at most. That met our own marks. It had no case like this one, with such a species on this sort of substrate, so these values' errors may be larger. A transition metal's own line in a compound is less sure: r²SCAN missed 6 measured shifts of Ti, Cr, Fe and Co between gases by 0.45 eV on average, or 18% (HSE06 by 0.30 eV). The scale of Cu is set in a metallic crystal, and carries over to other materials less well. On such scales r²SCAN's binding energies of gases were off from measurements by -0.1 to +0.1 eV for Sn, -1.2 to -0.3 eV for Ti, -1.1 to -0.3 eV for Cr, +0.3 to +0.4 eV for Fe and +0.2 to +0.9 eV for Co (at most 0.3%), and no other element was tested. A distance between such a line and another element's has that error too, and shifts between like compounds should be surer. On the molecules by which we chose the PAW files, r²SCAN's shifts differed on average from those of all-electron PySCF, whose whole core relaxes, by 0.18 eV for Si (7%; 6 molecules; 0.11 eV in the final-state part alone), 0.09 eV for Cu (16%; 3 molecules; 0.10 eV in the final-state part alone) and 0.03 eV for O (2%; 8 molecules; 0.05 eV in the final-state part alone). In tests on a few insulators and semiconductors, a line moved by 0.03 eV on average and 0.16 at most with the holes twice as far apart, at the same coverage (21 holes, in PBEsol); by 0.03 eV on average and 0.10 at most with a thicker slab (9 holes, in PBEsol); by 0.01 eV on average and 0.08 at most with a finer k-mesh (15 holes, in PBEsol); by 0.03 eV on average and 0.13 at most with a cutoff of 600 eV and exact projectors (9 holes, in r²SCAN). Between our thin slabs of one compound, the distance of the substrate's own lines from each other varies by up to about 0.4 eV (0.7 in SrTiO₃). No shift of a surface species from a free molecule was checked against measurements, and such a one also has the error of the face's vacuum level. The lines are for this coverage, and include the field of the species in the other cells. In three PBEsol tests outside metals, a quarter of the coverage moved a line by 0.14 to 0.37 eV, or 14 to 27% of the species' change to the vacuum level. A line also depends on its structure: bonds 0.02 Å shorter moved one molecule's Hf 4f by 0.22 eV.", "substrate": {"about": "Its own lines are of a hole on one atom near the clean slab's middle, which is only 4 Å under its outermost atoms, moved by their initial-state shifts to the mean of that element's atoms there.", "binding_energy_eV": {"Cu 2p3/2": {"r²SCAN": 937.39, "HSE06": 937.46, "PBEsol": 937.4}, "O 1s": {"r²SCAN": 535.73, "HSE06": 535.67, "PBEsol": 536.01}}, "standard_deviation_of_those_atoms'_levels_in_r²SCAN_eV": {"Cu": 0.1, "O": 0.0}, "electronic_permittivity_in_the_slab's_middle_in_r²SCAN": 9.4, "change_of_the_vacuum_level_from_the_clean_face's_in_r²SCAN_eV": -0.48}, "lines": [{"line": "Si 2p3/2", "atom": "Si1", "which_is": "Si in SiH3, bonded to 3 H, and to O and 2 Cu of the surface", "atoms_like_it_with_itself": 1, "bond_lengths_ang": {"H": [1.48, 1.52, 1.66], "surface O": [1.63], "surface Cu": [2.41, 2.75]}, "height_over_the_clean_face's_outermost_heavy_atom_ang": 0.9, "binding_energy_eV": {"r²SCAN": 106.66, "HSE06": 106.9, "PBEsol": 106.55}, "shifts": [{"from": "free Si2H6's Si bonded to 3 H and Si", "eV": {"r²SCAN": 0.08, "HSE06": 0.31, "PBEsol": -0.07}, "initial-state_part_in_r²SCAN_eV": 2.13, "final-state_part_in_r²SCAN_eV": -2.05}], "in_r²SCAN": {"bader_charge_without_and_with_the_hole_e": [2.68, 1.76], "species'_gain_of_bader_electrons_with_the_hole": 0.61, "correction_for_the_hole's_images_already_included_eV": 2.35}}, {"line": "Si 2p3/2", "atom": "Si2", "which_is": "Si in SiH3, bonded to 3 H, and to 3 Cu of the surface", "atoms_like_it_with_itself": 1, "bond_lengths_ang": {"H": [1.49, 1.49, 1.59], "surface Cu": [2.27, 2.34, 2.4]}, "height_over_the_clean_face's_outermost_heavy_atom_ang": 1.4, "binding_energy_eV": {"r²SCAN": 105.39, "HSE06": 105.57, "PBEsol": 105.43}, "shifts": [{"from": "free Si2H6's Si bonded to 3 H and Si", "eV": {"r²SCAN": -1.19, "HSE06": -1.03, "PBEsol": -1.19}, "initial-state_part_in_r²SCAN_eV": 1.11, "final-state_part_in_r²SCAN_eV": -2.3}], "in_r²SCAN": {"bader_charge_without_and_with_the_hole_e": [1.84, 0.9], "species'_gain_of_bader_electrons_with_the_hole": 0.78, "correction_for_the_hole's_images_already_included_eV": 2.39}}, {"line": "Cu 2p3/2", "atom": "Cu3", "which_is": "surface Cu bonded to H and O, and to 2 Si of the species", "atoms_like_it_with_itself": 1, "bond_lengths_ang": {"H": [1.82], "O": [1.92], "species Si": [2.34, 2.75]}, "height_over_the_clean_face's_outermost_heavy_atom_ang": -0.1, "binding_energy_eV": {"r²SCAN": 938.34, "HSE06": 938.44, "PBEsol": 938.33}, "shifts": [{"from": "the substrate's own line", "eV": {"r²SCAN": 0.95, "HSE06": 0.97, "PBEsol": 0.93}, "initial-state_part_in_r²SCAN_eV": 0.53, "final-state_part_in_r²SCAN_eV": 0.42}], "in_r²SCAN": {"bader_charge_without_and_with_the_hole_e": [0.28, 0.83], "correction_for_the_hole's_images_already_included_eV": 2.26}}, {"line": "O 1s", "atom": "O4", "which_is": "surface O bonded to 2 Cu, and to Si of the species", "atoms_like_it_with_itself": 1, "bond_lengths_ang": {"Cu": [1.84, 2.05], "species Si": [1.63]}, "height_over_the_clean_face's_outermost_heavy_atom_ang": 0.1, "binding_energy_eV": {"r²SCAN": 536.28, "HSE06": 536.31, "PBEsol": 536.39}, "shifts": [{"from": "the substrate's own line", "eV": {"r²SCAN": 0.54, "HSE06": 0.64, "PBEsol": 0.38}, "initial-state_part_in_r²SCAN_eV": -0.25, "final-state_part_in_r²SCAN_eV": 0.79}], "in_r²SCAN": {"bader_charge_without_and_with_the_hole_e": [-1.43, -0.89], "correction_for_the_hole's_images_already_included_eV": 2.28}}, {"line": "Cu 2p3/2", "atom": "Cu5", "which_is": "surface Cu bonded to H and O, and to Si of the species", "atoms_like_it_with_itself": 2, "bond_lengths_ang": {"H": [1.69], "O": [1.89], "species Si": [2.27]}, "height_over_the_clean_face's_outermost_heavy_atom_ang": -0.6, "binding_energy_eV": {"r²SCAN": 938.29, "HSE06": 938.37, "PBEsol": 938.3}, "shifts": [{"from": "the substrate's own line", "eV": {"r²SCAN": 0.9, "HSE06": 0.9, "PBEsol": 0.9}, "initial-state_part_in_r²SCAN_eV": 0.64, "final-state_part_in_r²SCAN_eV": 0.26}], "in_r²SCAN": {"bader_charge_without_and_with_the_hole_e": [0.35, 0.91], "range_of_the_like_atoms'_initial-state_shifts_from_this_one_eV": [0.0, 0.06], "correction_for_the_hole's_images_already_included_eV": 2.23}}, {"line": "Cu 2p3/2", "atom": "Cu6", "which_is": "surface Cu bonded to 2 O, and to Si of the species", "atoms_like_it_with_itself": 1, "bond_lengths_ang": {"O": [1.94, 2.05], "species Si": [2.4]}, "height_over_the_clean_face's_outermost_heavy_atom_ang": -0.3, "binding_energy_eV": {"r²SCAN": 937.76, "HSE06": 937.83, "PBEsol": 937.77}, "shifts": [{"from": "the substrate's own line", "eV": {"r²SCAN": 0.37, "HSE06": 0.37, "PBEsol": 0.38}, "initial-state_part_in_r²SCAN_eV": -0.08, "final-state_part_in_r²SCAN_eV": 0.45}], "in_r²SCAN": {"bader_charge_without_and_with_the_hole_e": [0.46, 1.0], "correction_for_the_hole's_images_already_included_eV": 2.24}}], "agreement_of_the_functionals": {"shifts_whose_sign_they_agree_on": 5, "shifts_whose_sign_they_disagree_on": 0, "other_shifts_within_0.1_eV_of_zero_in_one_or_more": 1, "their_mean_span": "0.14 eV, or 21% of the shifts' mean size"}, "clean_face's_top_atoms'_binding_energies_in_r²SCAN_eV": ["O bonded to 3 Cu, 0.0 Å deep: 535.11", "Cu bonded to 2 O, 0.7 Å deep: 937.66", "O bonded to 4 Cu, 1.1 Å deep: 536.13", "Cu bonded to O, 1.2 Å deep: 937.54", "O bonded to 4 Cu, 2.5 Å deep: 535.58"], "structure": {"about": "In Å, with z along the outward normal. The atoms with lines are numbered, and the rest of the species and the slab's nearest atoms follow.", "cell_ang": [[11.965, 0.0, 0.0], [-5.982, 10.362, 0.0], [0.0, 0.0, 21.0]], "atoms": ["Si1 0.00 0.00 0.00", "Si2 2.52 2.72 0.52", "Cu3 2.37 0.97 -1.02", "O4 -0.54 1.32 -0.79", "Cu5 3.26 3.36 -1.53", "Cu6 0.85 2.77 -1.20", "H -0.99 -1.34 0.00", "H 1.41 -0.44 -0.37", "H -0.03 0.16 1.47", "H 3.30 1.85 1.45", "H 1.60 3.56 1.34", "H 3.65 3.75 0.07", "Cu -0.78 -1.71 -1.50", "Cu -2.03 0.74 -1.69", "O 3.15 3.47 -3.42", "O 3.40 -0.33 -1.97", "O 0.01 4.33 -1.98", "Cu 4.76 0.91 -1.69", "Cu 5.94 3.73 -1.50", "Cu 1.36 5.50 -1.53", "Cu 4.24 6.15 -1.57", "Cu 1.71 2.48 -4.04", "Cu 4.64 2.61 -4.06", "Cu 3.47 -2.17 -1.69", "Cu 2.55 8.30 -1.62", "O 5.94 2.05 -0.89", "Cu 3.24 -0.17 -3.79", "Cu 3.13 5.19 -4.08", "O 2.63 6.63 -0.91", "Cu 0.13 4.80 -3.79", "O 0.10 -1.81 -3.17", "O -3.52 -0.26 -2.06", "O 5.92 5.51 -1.97", "Cu -1.39 5.45 -1.55", "Cu -1.26 2.41 -4.08", "Cu 0.18 -0.15 -3.97"]}, "run_times": ["the ground state of a slab in VASP, in PBEsol and then r²SCAN and then HSE06, with its answer to a field (104 atoms): 3,974 s on 16 vCPUs (AMD EPYC).", "a core hole of a slab in VASP, in PBEsol and then r²SCAN and then HSE06, 6 runs (104 atoms): 1,434 to 2,441 s each on 16 vCPUs (AMD EPYC, Intel Xeon)."]}